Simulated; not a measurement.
{"conductor": "TiN (rock salt)", "boundary": "Σ31 (651)[-111] symmetric tilt boundary", "disorientation_deg": 17.9, "series": ["The resistance of grain boundaries in TiN (rock salt): symmetric tilt about [-111]", "The resistance of the Σ31 (651)[-111] symmetric tilt boundary in cubic conductors"], "method": "Landauer transmission at zero bias between two semi-infinite perfect crystals, from plane-wave PAW DFT in our DFT code, in r²SCAN, PBEsol and LAK (the meta-GGA of Lebeda, Aschebrock and Kümmel), all on one structure. The junction's potential comes from a slab of 356 atoms, with about 15 Å or more of each crystal, k-points that span 57 Å or more, Fermi–Dirac occupations at 300 K and no search for lower electronic states. Each crystal's potential comes from a bulk run of its own. The plane waves fade out smoothly around 510 eV in r²SCAN, 480 eV in PBEsol and 570 eV in LAK. The conductance per area, G, is averaged over the electrons' energies at 300 K, with the atoms at rest, and is summed over 252 inequivalent k-points in r²SCAN, which the program refined. With G₁ and G₂ the perfect crystals' ballistic conductances, the specific resistance is 1/G − (1/G₁ + 1/G₂)/2, a formula that takes the arriving electrons' directions to be randomised. 1 fΩ m² is 10⁻¹⁵ Ω m². In r²SCAN, PBEsol and LAK we left out the program's second self-consistent run, at 300 K and on refined k-points.", "structure_found_by": "The clean boundary is flat, ordered and at 0 K. 1,839 trials on interatomic potentials, ranked by the learned potential PET-MAD, proposed its forms, at the crystal's own composition. r²SCAN relaxed the best in a periodic bicrystal, whose boundaries are about 12 Å apart, and this is the lowest that ended soundly, or the simplest that ties with it. It was then set between two perfect crystals at r²SCAN's lattice, which were held at the offset of that bicrystal's grains, and r²SCAN relaxed the 18 Å between them again, in a slab with about 7 Å or more of each.", "tests": "On 15 ordered grain boundaries in 11 conductors, 25 Å of each crystal in the slab changed the resistance by at most 0.5%. Relaxing a region about 10 Å thicker around each of those boundaries changed its resistance by at most 2%. As a second code, SIESTA with TBtrans repeated 200 of our smaller ordered boundaries in PBEsol, on the same structures and by the same formula. Of those, 95 had a guest, and 183 were drawn at random. It gave no result on 2 more. Our DFT code's whole resistance differed from SIESTA's by a median 1.3%, and by at most 20%.", "lab_check": "We found no usable measurement of the resistance of a boundary or fault in such a compound. On elemental metals' clean boundaries this method missed its lab check, as in earlier studies, since real polycrystals resisted up to several times as much.", "doubts": ["Some of these results are doubtful; see the notes after them."], "results": {"r²SCAN": {"specific_resistance_fOhm_m2": 0.684, "conductance_per_fOhm_m2": 0.6784, "perfect_crystal's_ballistic_conductance_per_fOhm_m2": 1.27, "percent_of_channels_reflected": 46.4, "program's_estimate_of_the_k_sum's_error_in_the_conductance_percent": 0.6}, "PBEsol": {"specific_resistance_fOhm_m2": 0.681, "conductance_per_fOhm_m2": 0.6789, "perfect_crystal's_ballistic_conductance_per_fOhm_m2": 1.26, "percent_of_channels_reflected": 46.3, "program's_estimate_of_the_k_sum's_error_in_the_conductance_percent": 0.7}, "LAK": {"specific_resistance_fOhm_m2": 0.682, "conductance_per_fOhm_m2": 0.6804, "perfect_crystal's_ballistic_conductance_per_fOhm_m2": 1.27, "percent_of_channels_reflected": 46.4, "program's_estimate_of_the_k_sum's_error_in_the_conductance_percent": 0.6}}, "range_across_methods_as_percent_of_their_mean": 0.4, "resistivity_that_one_such_boundary_across_a_line_every_10_nm_would_add_uOhm_cm": {"r²SCAN": 6.84, "PBEsol": 6.81, "LAK": 6.82}, "copper_calculated_likewise": {"boundary": "Σ5 (210)[001] symmetric tilt boundary", "specific_resistance_fOhm_m2": {"r²SCAN": 0.142, "PBEsol": 0.14, "LAK": 0.146}, "this_boundary's_over_that": {"r²SCAN": 4.8, "PBEsol": 4.9, "LAK": 4.7}}, "the_boundary": {"about": "In r²SCAN, for the clean boundary in the periodic bicrystal. A bond joins unlike atoms within 2.64 Å. An atom is disturbed if its neighbours lie, as a root mean square, over a tenth of the shortest bond from their places in either grain.", "lattice_constants_A": [4.232, 4.232, 4.232], "energy_J_m2": 2.243, "excess_volume_A3_per_A2": 0.45, "repeat's_area_A2": 70.5, "the_boundary's_plane_is": "no mirror or glide plane", "disturbed_atoms_per_nm2": 52.5, "net_bonds_missing_per_nm2": 14.2, "shortest_distances_A": {"bicrystal": {"N–N": 2.58, "N–Ti": 1.91, "Ti–Ti": 2.63}, "bulk": {"N–N": 2.99, "N–Ti": 2.12, "Ti–Ti": 2.99}}}, "its_electrons": {"method": "r²SCAN", "percent_reflected_at_0.15_eV_below_the_Fermi_level_at_it_and_0.15_eV_above": [47, 46, 46], "least_and_most_Bader_charge_e": {"between_the_crystals": {"N": [-1.88, -1.55], "Ti": [1.38, 1.9]}, "in_the_lower_crystal": {"N": -1.83, "Ti": 1.83}}}, "structure": {"repeat_in_the_plane_A": [[7.3304, 0.0, 0.0], [-2.4434, 9.6199, 0.0]], "lower_crystal": {"fills_the_heights_below_A": 3.203, "vectors_A": [[-7.3304, 0.0, 0.0], [2.4434, -9.6199, 0.0], [-2.4434, 1.7068, 0.2687]], "atoms_A": [["Ti", 0.006, 8.373, 2.8], ["N", 1.228, 9.615, 6.025]]}, "atoms_between_A": [["N", 1.232, 2.167, 3.328], ["Ti", 4.889, 2.165, 3.347], ["N", 6.113, 3.88, 3.603], ["Ti", 2.44, 3.883, 3.605], ["N", 3.669, 5.587, 3.868], ["Ti", 0.011, 5.59, 3.868], ["N", 1.221, 7.294, 4.145], ["Ti", 4.897, 7.293, 4.136], ["N", -1.217, 8.994, 4.41], ["Ti", 2.447, 8.992, 4.394], ["N", 6.117, 1.078, 4.671], ["Ti", 2.449, 1.07, 4.655], ["N", 3.668, 2.791, 4.938], ["Ti", 0.014, 2.789, 4.921], ["N", 1.219, 4.508, 5.21], ["Ti", 4.895, 4.51, 5.207], ["N", -1.224, 6.216, 5.49], ["Ti", 2.453, 6.211, 5.477], ["N", 3.667, 7.91, 5.772], ["Ti", -0.001, 7.914, 5.776], ["N", 3.678, -0.021, 6.029], ["Ti", 0.0, -0.008, 6.018], ["N", 1.236, 1.689, 6.275], ["Ti", 4.883, 1.691, 6.279], ["Ti", 2.44, 3.411, 6.523], ["N", 6.113, 3.418, 6.534], ["N", 3.667, 5.136, 6.815], ["Ti", 0.006, 5.145, 6.816], ["Ti", 4.908, 6.834, 7.139], ["N", 1.214, 6.835, 7.133], ["Ti", 2.445, 8.509, 7.415], ["N", -1.217, 8.517, 7.411], ["Ti", 2.435, 0.587, 7.637], ["N", 6.121, 0.591, 7.62], ["N", 3.695, 2.303, 7.842], ["Ti", -0.021, 2.311, 7.864], ["N", 1.223, 4.051, 8.12], ["Ti", 4.889, 4.074, 8.141], ["Ti", 2.497, 5.767, 8.441], ["N", -1.225, 5.767, 8.473], ["N", 3.666, 7.455, 8.801], ["Ti", -0.006, 7.425, 8.843], ["Ti", 4.873, 9.149, 9.009], ["N", 1.205, 9.121, 9.029], ["Ti", 4.891, 1.169, 9.212], ["N", 1.236, 1.216, 9.218], ["N", 6.131, 2.949, 9.389], ["Ti", 2.476, 2.932, 9.384], ["Ti", 0.125, 4.662, 9.702], ["N", 3.666, 4.709, 9.774], ["Ti", 4.842, 6.475, 10.133], ["N", 1.212, 6.336, 10.18], ["N", -1.249, 8.031, 10.526], ["Ti", 2.363, 8.049, 10.509], ["N", 6.091, 0.151, 10.634], ["Ti", 2.423, 0.088, 10.649], ["N", 3.674, 1.873, 10.72], ["Ti", 0.004, 1.955, 10.751], ["Ti", 4.904, 3.492, 10.847], ["N", 1.265, 3.607, 10.895], ["Ti", 2.523, 5.313, 11.312], ["N", 3.608, 7.0, 11.933], ["Ti", 4.796, 8.777, 12.079], ["N", 6.058, 2.567, 12.158], ["N", 1.194, 0.91, 12.161], ["N", 1.158, 8.761, 12.178], ["Ti", 4.84, 0.885, 12.177], ["Ti", 2.376, 2.566, 12.194], ["Ti", -0.133, 6.992, 12.631], ["N", -1.264, 5.316, 12.955], ["N", 1.229, 3.505, 13.474], ["Ti", 4.951, 3.679, 13.471], ["Ti", -0.048, 1.884, 13.567], ["N", 3.666, 1.895, 13.605], ["N", 6.079, 0.129, 13.679], ["Ti", 2.43, 0.148, 13.706], ["Ti", 2.358, 8.064, 13.792], ["N", -1.282, 8.061, 13.837], ["N", 1.162, 6.408, 14.13], ["Ti", 4.881, 6.342, 14.267], ["Ti", 0.09, 4.691, 14.448], ["N", 3.681, 4.685, 14.63], ["N", 6.126, 2.965, 14.918], ["Ti", 2.479, 3.012, 14.933], ["Ti", 4.853, 1.216, 15.109], ["N", 1.221, 1.216, 15.122], ["Ti", 4.878, 9.092, 15.25], ["N", 1.212, 9.127, 15.288], ["N", 3.62, 7.458, 15.526], ["Ti", -0.04, 7.482, 15.568], ["Ti", 2.421, 5.782, 15.757], ["N", -1.241, 5.779, 15.853], ["N", 1.212, 4.07, 16.188], ["Ti", 4.919, 4.064, 16.248], ["Ti", -0.009, 2.324, 16.452], ["N", 3.682, 2.322, 16.479], ["N", 6.116, 0.599, 16.682], ["Ti", 2.428, 0.601, 16.697], ["Ti", 2.429, 8.519, 16.893], ["N", -1.246, 8.537, 16.933], ["N", 1.206, 6.845, 17.191], ["Ti", 4.86, 6.851, 17.214], ["Ti", -0.007, 5.152, 17.466], ["N", 3.642, 5.151, 17.492], ["Ti", 2.457, 3.426, 17.793], ["N", 6.119, 3.417, 17.803], ["N", 1.224, 1.707, 18.042], ["Ti", 4.868, 1.707, 18.053], ["Ti", -0.005, -0.01, 18.289], ["N", 3.665, -0.009, 18.295], ["N", 3.646, 7.923, 18.555], ["Ti", -0.021, 7.926, 18.562], ["N", -1.233, 6.221, 18.828], ["Ti", 2.441, 6.216, 18.83], ["N", 1.208, 4.518, 19.102], ["Ti", 4.896, 4.514, 19.127], ["N", 3.662, 2.802, 19.391], ["Ti", -0.005, 2.805, 19.38], ["N", 6.107, 1.088, 19.648], ["Ti", 2.436, 1.089, 19.654], ["N", -1.23, 9.003, 19.913], ["Ti", 2.436, 8.996, 19.913], ["N", 1.211, 7.301, 20.175], ["Ti", 4.878, 7.299, 20.189], ["N", 3.654, 5.597, 20.449], ["Ti", 0.002, 5.601, 20.46], ["N", 6.107, 3.886, 20.728], ["Ti", 2.441, 3.891, 20.725], ["N", 1.217, 2.18, 20.989], ["Ti", 4.871, 2.179, 20.985], ["N", 3.66, 0.469, 21.257], ["Ti", -0.006, 0.466, 21.242]], "upper_crystal": {"fills_the_heights_above_A": 21.387, "vectors_A": [[7.3304, 0.0, 0.0], [-2.4434, 9.6199, 0.0], [2.4434, -1.7068, 0.2687]], "atoms_A": [["Ti", 4.881, 1.246, 15.071], ["N", 3.659, 0.005, 18.296]]}}, "notes_on_the_results": {"doubts": ["In r²SCAN: a crystal's potential in the slab strays from its bulk's by over 0.15 eV somewhere, so the slab may be too short.", "In the transmission's longer slab r²SCAN leaves a force of 0.23 eV/Å on a relaxed atom."]}, "run_times": ["r²SCAN relaxation between two leads, in our DFT code (236 atoms): 928 s on 32 vCPUs (AMD EPYC 9755).", "r²SCAN transmission in our DFT code (356 atoms): 345 s on one H100.", "PBEsol transmission in our DFT code (356 atoms): 415 s on one H100.", "LAK transmission in our DFT code (356 atoms): 367 s on one H100."]}